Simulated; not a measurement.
{"formula": "Ta2AlC", "space_group": "P6_3/mmc", "property": "the elastic constants, and the bulk, shear and Young's moduli", "method": {"name": "small strains, starting from the crystal as relaxed in revPBE", "program": "our DFT code", "run_in": "revPBE", "as_run": ["Our DFT code strained the relaxed crystal, in revPBE."], "in_general": "The cell is strained slightly along each independent direction, its atoms are relaxed, and the elastic constants are read from the stresses, in the ground state's own method and magnetic order. The moduli are Hill's means for a dense polycrystal at 0 K. They say how a perfect crystal gives at first, and nothing of when it yields or breaks. Our DFT code, VASP or ABINIT gives the forces and stresses, and our own scripts fit the constants to them. Outside our DFT code they also relax the atoms, and they correct VASP's stress for its cutoff."}, "notes": ["Our DFT code strained the relaxed crystal, in revPBE."], "values": {"bulk_modulus_in_GPa": 190, "shear_modulus_in_GPa": 121, "Young's_modulus_in_GPa": 299}, "structure": {"cell": {"a": 3.103, "c": 14.019}, "sites": [["Ta", "4f", "1/3", "2/3", 0.5899], ["Al", "2c", "1/3", "2/3", 0.25], ["C", "2a", 0, 0, 0]], "relaxed_in": "revPBE", "starting_structure": "a calculated one from the Materials Project"}, "notes_on_the_results": {"notes": ["Elastic constants in GPa (atoms relaxed under strains of about 2%, x along a and y in the plane of a and b): C₁₁ = 333, C₁₂ = 113, C₁₃ = 124, C₃₃ = 319, C₄₄ = 148.", "A polycrystal, by Hill's mean: bulk modulus 190 GPa, shear modulus 121 GPa, Young's modulus 299 GPa, Poisson's ratio 0.24."]}, "run_times": {"this_calculation": ["Our DFT code, revPBE relaxation in a fixed cell for the elastic constants, 4 runs (8 atoms, 2,420 k-points): from 5 s (3 steps) to 47 s (5 steps) on 16 vCPUs, summing to 86 s."]}}